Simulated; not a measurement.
{"formula": "La2NiIrZn4", "space_group": "Amm2", "property": "orbital make-up of the electronic states", "method": {"name": "r²SCAN, with Löwdin's projections of the states", "program": "our DFT code", "known_error": "In our tests on 61 crystals, our DFT code and VASP agreed within 0.05 eV on a centre and 1 point on a share nine times in ten, but another choice of orbitals often changes a share by 10 to 60% of itself, and typically moves a centre by 0.1 eV, or by 0.3 for an early metal's d and 0.7 for a metal's p."}, "notes": ["Our DFT code projects the states on free atoms' orbitals, made orthogonal by Löwdin's method, and our own script averages over energy, so counts and shares are approximate.", "A shell's centre is the mean energy of the middle 80% of its filled states, over all its element's atoms, and its marks are the means around their 10% and 90% points. Its count includes its share of the bonds, so a formally empty shell has one too.", "In our tests against measurement (in arXiv:1505.05245 and arXiv:2007.11150), r²SCAN put the d states of Zn and Cd 1.6 to 3.2 eV too high.", "Energies are from the Fermi level, and states are counted down to −12 eV, or −17 for La 5d and Zn 3d. A shell may have gaps between its marks, so its centre is a mean and needn't be a level. Weight in a distant band can pull a mark far out, and the centre too.", "Densities of states are of both spins, and are converged to about 5%, except beside narrow peaks and in dips. Those at the Fermi level are averaged over about 0.1 eV, so beside a steep edge they take in its tail.", "The rest of the states lies in shells that aren't named, such as most elements' outer s, or in no orbital, as between the atoms. Most metals' empty p shells aren't projected on, so their neighbours' counts and shares take in part of that weight.", "The d shell of La is wide enough to take in part of the neighbours' states, so its weight in the filled states and at the Fermi level can be too high.", "The f shell of La is empty in the free atom, so its count is mixed in from other states, and its weight in the filled states and at the Fermi level depends much on the projection.", "These states are calculated without spin–orbit coupling, which would split Ir 5d."], "structure": {"cell": {"a": 7.626, "b": 4.051, "c": 9.928}, "sites": [["La", "2a", 0, 0, 0], ["La", "2b", 0.5, 0, 0.1167], ["Ni", "2a", 0, 0, 0.2688], ["Ir", "2b", 0.5, 0, 0.8418], ["Zn", "4c", 0.1902, 0, 0.7181], ["Zn", "4c", 0.2916, 0, 0.3929]], "relaxed_in": "r²SCAN", "starting_structure": "a calculated one from the Open Quantum Materials Database"}, "values": {"filled_shells": {"La 5d": {"electrons_per_atom": 2.7, "centre_eV": -2.53, "lower_mark_eV": -5.8, "upper_mark_eV": -0.4}, "La 4f": {"electrons_per_atom": 0.2, "centre_eV": -1.6, "lower_mark_eV": -4.1, "upper_mark_eV": -0.2}, "Ni 3d": {"electrons_per_atom": 9.0, "centre_eV": -1.79, "lower_mark_eV": -2.7, "upper_mark_eV": -1.0}, "Ir 5d": {"electrons_per_atom": 8.3, "centre_eV": -2.54, "lower_mark_eV": -4.5, "upper_mark_eV": -1.2}, "Zn 3d": {"electrons_per_atom": 9.9, "centre_eV": -7.23, "lower_mark_eV": -7.5, "upper_mark_eV": -6.9}}, "states_at_the_fermi_level_per_eV_per_atom": 0.46, "mean_states_per_eV_per_atom_in_ranges_from_the_fermi_level": {"−1.5 to 0 eV": 0.65, "−0.3 to 0 eV": 0.48, "0 to 0.3 eV": 0.45, "0 to 1.5 eV": 0.51}, "shares_at_the_fermi_level_percent": {"La 5d": 36, "Ir 5d": 9, "Ni 3d": 9, "La 4f": 6, "Zn 3d": 1, "the rest": 39}, "states_at_the_fermi_level_per_eV_per_atom_of_its_element": {"La 5d": 0.67, "La 4f": 0.1, "Ni 3d": 0.33, "Ir 5d": 0.34, "Zn 3d": 0.009}}, "ground_state": {"method": "r²SCAN", "program": "our DFT code", "energy_above_hull_meV_per_atom": 10, "magnetic_order": "none"}, "notes_on_the_results": {"notes": ["Within 1.5 eV of the Fermi level the density of states, per eV and atom and averaged over about 0.1 eV, is highest (1.36) at the lower end of that range. Within 1.5 eV of the Fermi level it is lowest (0.34) at +0.45 eV."]}, "run_times": {"this_property": ["Our DFT code, r²SCAN single point with density of states (8 atoms, 500 k-points, 2,916-point k-mesh for the density of states): 57 s on 16 vCPUs (AMD EPYC)."]}}